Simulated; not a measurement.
{"step": "CHCHCHCH(CH)O* → CHCHCHCH(C)O* + H*", "face": "Mo(111)", "about": "Part of a network of reactions for the thermal atomic layer deposition of Mo on itself. The slab was cut from the crystal at rev-vdW-DF2's lattice (a = 3.149 Å), and is 9.7 Å thick, with its lowest 50% of atoms held. In rev-vdW-DF2 its surface energy is 8% above that of the lowest face that was tried, (110). In rev-vdW-DF2's tests of this slab with Cl, CO and an adatom, a finer k-mesh than the energies' moved an energy of adsorption by up to 0.03 eV (1.5%), a wider cell (where the site was the same) by 0.010 eV (0.6%), and more held layers by 0.06 eV (3.7%), where the percentages are of those energies' mean size.", "method": "Plane-wave PAW DFT in our DFT code. rev-vdW-DF2 made the structures and vibrations, from starts that learned potentials proposed, and r²SCAN+rVV10, optB88-vdW and RPBE are single points on those structures. optB88-vdW is close kin to rev-vdW-DF2, so their agreement shows little, and RPBE has no dispersion, so it binds large fragments too weakly. A star marks what is adsorbed. Each fragment is alone in its cell on a clean face, where a film that grows is crowded and rough. Energies are electronic, with no zero-point energy unless they say so. The slab is Mo84, with its lowest 42 atoms held, in a cell of 1.20 nm² by 25 Å, with a dipole correction. Its k-mesh is 2×2 shifted for structures and 3×3 shifted for energies, which are extrapolated from a Gaussian smearing of 0.2 eV. Each energy had a search for lower electronic states. rev-vdW-DF2's also tested for a magnet, and the other methods have spin only where it found one. Wavenumbers are with the slab held still, so by the reduced mass the stretch of a bond to one of its atoms is too low, by up to about half where that atom is much the lighter. Reactants and products are each at their lowest found, and apart, from runs that aren't among those timed here. Atoms count as bonded within 1.22 times the sum of their covalent radii plus 0.1 Å, and hollows of different stacking aren't told apart.", "search": "The learned potential PET-MAD began 18 scans and 40 guesses with the bonds half made, and refined the lowest, which it also tried at 24 other places. Another learned potential climbed from 32 copies of the lowest tops. DFT tried 3 of the lowest paths, and a lower one may exist. Moves between sites and conformers are taken to be faster than the step. One calculator jumped between all these structures, which is the likely cause of any warning on its trajectory's energy.", "known_errors": ["Against 15 barriers of small molecules on Ru, Rh, Ir and NiAl, derived from measurements (three are those of functionals that match molecular beams, one of them RPBE), the mean absolute error was 0.41 eV (46% of the mean size) in rev-vdW-DF2, 0.50 (55%) in r²SCAN+rVV10, 0.35 (39%) in optB88-vdW and 0.16 (18%) in RPBE. On average rev-vdW-DF2 put the 7 from the gas 0.56 eV (77%) too low, the 5 splittings on the surface 0.29 eV (31%) too low and the 3 recombinations 0.28 eV (22%) too high. In rev-vdW-DF2, 29 differences between them of over 0.2 eV (0.87 on average) were 58% off, and 86% had the right sign. So rev-vdW-DF2 missed our pass mark (0.2 eV and 25%, with differences under 50% off and 85% right in sign). RPBE met it. Trends between faces are barely tested. No measured case had a halogen, a precursor or a large ligand, or was on Mo or a silicide.", "A random 162 steps were searched again on PET-MAD alone, about three times as hard and from another seed. In rev-vdW-DF2 its top was over 0.1 eV lower (about 14% of a typical barrier) in 24, and that much higher in 11. Only 10 of the lower ones were converged saddles that lead to the products, and those were at most 0.5 eV lower.", "As a test of the program alone, VASP made r²SCAN+rVV10 single points on the same structures for 1099 steps of smaller fragments without spin. Its barriers differed from our DFT code's by a mean 0.004 eV (0.6% of their mean size), and by at most 0.03."], "outcome": "The top is a saddle that was converged on DFT's forces, with a negative curvature along its mode. DFT relaxations from its two sides gave the structures before and after it. Those could stop at 0.05 eV/Å, so either may be a shelf and no true minimum.", "top_above_the_reactants_eV": {"rev-vdW-DF2": 0.22, "r²SCAN+rVV10": 0.23, "optB88-vdW": 0.24, "RPBE": 0.23, "range": "0.02 eV, 9% of their mean size (0.02 eV without RPBE)"}, "reaction_energy_eV": {"rev-vdW-DF2": -0.66, "r²SCAN+rVV10": -0.72, "optB88-vdW": -0.67, "RPBE": -0.69, "range": "0.06 eV, 9% of their mean size (0.06 eV without RPBE)", "signs": "agree"}, "rates": {"about": "By transition-state theory, at kT/h over the highest in free energy of the top and the two sides, with no tunnelling, diffusion or count of equivalent paths. Where two fragments meet, a constant is per site, and is to be multiplied by both coverages. The adsorbate's atoms vibrate harmonically on a rigid slab, with imaginary modes and those under 50 cm⁻¹ raised to that, which understates the entropy of what is loosely bound.", "°C": [200, 300, 400], "forward": {"rev-vdW-DF2_zero_point_change_to_the_top_eV": -0.09, "rev-vdW-DF2_prefactor_over_the_top_at_300_°C_per_s": "7.4e+12", "log10_rate_constant_per_s": {"rev-vdW-DF2": [11.4, 11.7, 11.9], "r²SCAN+rVV10": [11.3, 11.6, 11.9], "optB88-vdW": [11.2, 11.5, 11.8], "RPBE": [11.3, 11.6, 11.9], "range": [0.2, 0.2, 0.1], "range_without_RPBE": [0.2, 0.2, 0.1]}}, "backward": {"rev-vdW-DF2_zero_point_change_to_the_top_eV": -0.01, "rev-vdW-DF2_prefactor_over_the_top_at_300_°C_per_s": "6.2e+12", "log10_rate_constant_per_s": {"rev-vdW-DF2": [3.5, 5.1, 6.3], "r²SCAN+rVV10": [2.7, 4.5, 5.8], "optB88-vdW": [3.1, 4.8, 6.0], "RPBE": [3.1, 4.8, 6.0], "range": [0.8, 0.6, 0.5], "range_without_RPBE": [0.8, 0.6, 0.5]}}}, "in_rev-vdW-DF2": {"apart": {"CHCHCHCH(CH)O*": "C to 2 Mo (×2); C to 1 Mo; C to 4 Mo; H to 1 Mo; O to 2 Mo", "CHCHCHCH(C)O*": "C to 4 Mo; C to 1 Mo (×2); O to 2 Mo; C to 2 Mo (×2)", "H*": "H to 2 Mo"}, "along_the_path": {"before": {"eV_against_the_top_on_the_structures_mesh": -0.22, "parting_C9–H10_Å": 1.17, "bonded": "C to 2 Mo (×2); C to 1 Mo; C to 4 Mo; H to 1 Mo; O to 2 Mo"}, "top": {"eV_against_the_top_on_the_structures_mesh": 0.0, "parting_C9–H10_Å": 1.52, "bonded": "C to 2 Mo (×2); C to 1 Mo; C to 4 Mo; H to 2 Mo; O to 2 Mo"}, "after": {"eV_against_the_top_on_the_structures_mesh": -0.77, "parting_C9–H10_Å": 2.95, "bonded": "C to 2 Mo (×2); C to 1 Mo (×2); C to 4 Mo; H to 3 Mo; O to 2 Mo"}}, "at_the_top": {"bonds_to_the_slab_Å": {"C1–Mo(s)": [2.18, 2.22], "C3–Mo(s)": [2.65, 2.66], "C5–Mo(s)": [2.23], "C9–Mo(s)": [2.15, 2.18, 2.27, 2.45], "H10–Mo(s)": [1.85, 2.07], "O11–Mo(s)": [2.09, 2.18]}, "own_bonds_Å": {"C1–C3": 1.44, "C3–C5": 1.43, "C5–C7": 1.51, "C7–C9": 1.53, "C7–O11": 1.47}, "bader_charge_e": -2.44, "bader_charges_e": {"C1": -0.53, "C3": -0.13, "C5": -0.23, "C7": 0.45, "C9": -0.79, "O11": -1.05}, "work_function_eV": {"clean": 4.27, "with_it": 4.11}, "d_band_centre_of_the_bonded_atoms_when_clean_eV": -0.17, "largest_move_of_a_slab_atom_Å": 0.2, "wavenumbers_cm-1": "822i 163 214 250 275 307 346 380 405 445 500 538 617 653 678 765 802 832 886 896 957 1035 1100 1205 1214 1230 1329 1388 1511 2841 2843 2957 2979", "structure_Å": "C1 0.00 0.00 1.38; H2 -0.07 -1.02 1.82; C3 1.09 0.78 1.89; H4 1.88 0.24 2.44; C5 1.23 2.20 1.91; H6 1.92 2.59 2.67; C7 0.06 3.13 1.67; H8 -0.50 3.29 2.61; C9 -0.89 2.68 0.55; H10 -2.03 3.57 1.00; O11 0.58 4.45 1.30; Mo(s) 0.81 0.19 -0.68; Mo(s) -1.66 0.71 0.16; Mo(s) 2.49 2.12 0.08; Mo(s) -0.07 2.65 -1.47; Mo(s) -2.74 3.17 -0.66; Mo(s) -0.97 5.08 0.05; Mo(s) 1.63 4.63 -0.60"}}, "run_times": ["a search for a fragment's poses with the learned potential PET-MAD (95 atoms): 750 s on 16 vCPUs (AMD EPYC).", "a search for a step's saddles with the learned potential PET-MAD (95 atoms): 518 s on 16 vCPUs (AMD EPYC).", "rev-vdW-DF2 search for a saddle and its ends in our DFT code, with the learned potential PET-MAD choosing the steps (95 atoms): 1,486 s on 16 vCPUs (AMD EPYC).", "rev-vdW-DF2 relaxation of a slab in our DFT code (84 atoms): 71 s on 16 vCPUs (Intel Xeon).", "rev-vdW-DF2 single point on a slab in our DFT code, with a search for lower electronic states, 3 runs (84 to 95 atoms): 55 to 1,063 s each on 16 vCPUs (AMD EPYC, Intel Xeon).", "r²SCAN+rVV10 single point on a slab in our DFT code, with a search for lower electronic states, 2 runs (84 to 95 atoms): 183 to 559 s each on 16 vCPUs (AMD EPYC).", "optB88-vdW single point on a slab in our DFT code, with a search for lower electronic states, 2 runs (84 to 95 atoms): 81 to 170 s each on 16 vCPUs (Intel Xeon).", "RPBE single point on a slab in our DFT code, with a search for lower electronic states, 2 runs (84 to 95 atoms): 136 to 168 s each on 16 vCPUs (Intel Xeon).", "searches for saddles and their ends with a learned potential, and not DFT (95 atoms): 18 s on one shared H100.", "rev-vdW-DF2 force constants of an adsorbate by finite differences in our DFT code, 2 runs (95 atoms): 604 to 1,544 s each on 16 vCPUs (AMD EPYC)."]}